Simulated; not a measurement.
{"formula": "Mg3Ru2PdSn3", "space_group": "P-62m", "property": "orbital make-up of the electronic states", "method": {"name": "r²SCAN, with Löwdin's projections of the states", "program": "our DFT code", "known_error": "In our tests on 61 crystals, our DFT code and VASP agreed within 0.05 eV on a centre and 1 point on a share nine times in ten, but another choice of orbitals often changes a share by 10 to 60% of itself, and typically moves a centre by 0.1 eV, or by 0.3 for an early metal's d and 0.7 for a metal's p."}, "notes": ["Our DFT code projects the states on free atoms' orbitals, made orthogonal by Löwdin's method, and our own script averages over energy, so counts and shares are approximate.", "A shell's centre is the mean energy of the middle 80% of its filled states, over all its element's atoms, and its marks are the means around their 10% and 90% points. Its count includes its share of the bonds, so a formally empty shell has one too.", "Energies are from the Fermi level, and states are counted down to −12 eV, or −17 for Sn 5s and Sn 5p. A shell may have gaps between its marks, so its centre is a mean and needn't be a level. Weight in a distant band can pull a mark far out, and the centre too.", "Densities of states are of both spins, and are converged to about 5%, except beside narrow peaks and in dips. Those at the Fermi level are averaged over about 0.1 eV, so beside a steep edge they take in its tail.", "The rest of the states lies in shells that aren't named, such as most elements' outer s, or in no orbital, as between the atoms. Most metals' empty p shells aren't projected on, so their neighbours' counts and shares take in part of that weight.", "These states are calculated without spin–orbit coupling, which would split Sn 5p."], "values": {"filled_shells": {"Ru 4d": {"electrons_per_atom": 7.8, "centre_eV": -1.89, "lower_mark_eV": -4.0, "upper_mark_eV": -0.6}, "Pd 4d": {"electrons_per_atom": 9.6, "centre_eV": -3.61, "lower_mark_eV": -4.7, "upper_mark_eV": -2.4}, "Sn 5s": {"electrons_per_atom": 1.5, "centre_eV": -7.89, "lower_mark_eV": -9.7, "upper_mark_eV": -3.3}, "Sn 5p": {"electrons_per_atom": 3.1, "centre_eV": -3.41, "lower_mark_eV": -6.4, "upper_mark_eV": -0.7}}, "states_at_the_fermi_level_per_eV_per_atom": 0.42, "mean_states_per_eV_per_atom_in_ranges_from_the_fermi_level": {"−1.5 to 0 eV": 0.73, "−0.3 to 0 eV": 0.42, "0 to 0.3 eV": 0.44, "0 to 1.5 eV": 0.35}, "shares_at_the_fermi_level_percent": {"Ru 4d": 43, "Sn 5p": 34, "Sn 5s": 4, "Pd 4d": 3, "the rest": 17}, "states_at_the_fermi_level_per_eV_per_atom_of_its_element": {"Ru 4d": 0.81, "Pd 4d": 0.1, "Sn 5s": 0.049, "Sn 5p": 0.43}}, "structure": {"cell": {"a": 7.485, "c": 3.283}, "sites": [["Mg", "3f", 0.2749, 0, 0], ["Ru", "2c", "1/3", "2/3", 0], ["Pd", "1b", 0, 0, 0.5], ["Sn", "3g", 0.6168, 0, 0.5]], "relaxed_in": "r²SCAN", "starting_structure": "a calculated one from the Alexandria database"}, "ground_state": {"method": "r²SCAN", "program": "our DFT code", "energy_above_hull_meV_per_atom": 80, "magnetic_order": "none"}, "notes_on_the_results": {"notes": ["Within 1.5 eV of the Fermi level the density of states, per eV and atom and averaged over about 0.1 eV, is highest (1.24) at −1.35 eV. It stays above half of that from −1.58 to −0.93 eV, which reaches beyond those 1.5 eV. Within 1.5 eV of the Fermi level it is lowest (0.22) at +0.65 eV."]}, "run_times": {"this_property": ["Our DFT code, r²SCAN single point with density of states (9 atoms, 396 k-points, 2,000-point k-mesh for the density of states): 24 s on 16 vCPUs (AMD EPYC)."]}}